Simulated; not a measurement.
{"formula": "CeIn2", "space_group": "Imma", "property": "magnetic ground state among collinear orders", "method": {"name": "r²SCAN", "program": "dft", "known_error": "On compounds of Ce, Yb and the actinides in our tests, it told rightly whether a magnet has a net moment or is an antiferromagnet in 29 of 41, and gave moments to 30 of 43 that have no magnetic order."}, "notes": ["The moments are spins alone, and a site's is that within a sphere whose radius is about 0.4 of its atom's shortest bond.", "The polarisation is averaged over about 0.1 eV.", "r²SCAN leaves the 4f electron of trivalent Ce at the Fermi level, which can make an insulator a metal. A partly filled 4f shell has several states in r²SCAN, and a calculation can end in one that is up to 0.1 eV per atom above the lowest.", "r²SCAN can give a metal moments that are too large, or that the real one lacks, and can choose the wrong order.", "The moment on Ce is the spin alone, without the orbital moment, which opposes the spin and is usually larger."], "caution": "Some of these results are doubtful; see the notes after them.", "structure": {"cell": {"a": 4.76, "b": 7.655, "c": 9.144}, "sites": [["Ce", "4e", 0, 0.25, 0.0596], ["In", "8h", 0, 0.0514, 0.6591]], "relaxed_in": "r²SCAN", "starting_structure": "a calculated one from the Open Quantum Materials Database"}, "values": {"magnetic_order": "ferromagnetic", "kind_of_order_is_decided_in_this_method": false, "net_moment_μB_per_formula_unit": 1.49, "magnetisation_T": 0.21, "site_moments_μB": {"Ce": 1.22}, "spin_polarisation_at_fermi_level_percent": 8, "list_of_orders": [{"order": "parallel spins", "energy_meV_per_magnetic_atom": 0}, {"order": "spins opposed in none of the Ce–Ce pairs at 4.01 Å and half at 4.16 Å", "energy_meV_per_magnetic_atom": 7.9}, {"order": "spins opposed in half of the Ce–Ce pairs at 4.01 Å and half at 4.16 Å", "energy_meV_per_magnetic_atom": 10.6}, {"order": "spins opposed in 1/4 of the Ce–Ce pairs at 4.01 Å and half at 4.16 Å", "energy_meV_per_magnetic_atom": 13.3}, {"order": "spins opposed in all of the Ce–Ce pairs at 4.01 Å and all at 4.16 Å", "energy_meV_per_magnetic_atom": 27}]}, "ground_state": {"method": "r²SCAN", "program": "dft", "energy_above_hull_meV_per_atom": 0}, "notes_on_the_results": {"notes": ["By their coarse meshes of k-points, the list's energies can be several meV off.", "Learned potentials relaxed some other structures of this formula and put them higher, and DFT didn't calculate them, so one may still be lower.", "The magnetic order is undecided, since the lowest states are too close to rank with confidence. One of them has opposed spins and no net moment, and the values are for another.", "This is the lowest state found from 11 collinear starts. The list's distances and energies, per Ce, are from rougher runs with fewer k-points, on the structure relaxed from parallel spins. With the two compared states relaxed and with the full k-points, the best other state lies 2.4 meV per Ce higher. The best other state turns over less often than the simplest orders do, as with two layers up and two down. Against parallel spins, one of the simplest lies at +15.7 meV per Ce with the full k-points, and any that had only a rougher run may lie lower. The list leaves out further states, from +22 up."]}}